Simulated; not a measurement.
{"formula": "Rb2Na2SiO4", "space_group": "Pbca", "property": "electric field gradients and quadrupole couplings", "method": {"name": "r²SCAN", "program": "dft", "known_error": "In our tests on 74 crystals, 83 quadrupole couplings of various elements lay typically 10% from the measured ones, and within 25% four times in five, though small ones can be far off."}, "notes": ["The gradients are for atoms at rest. Vzz is the tensor's principal value of largest size. A coupling is the size of eQVzz/h, for the isotope's tabulated quadrupole moment Q (Stone, IAEA, INDC(NDS)-0833, 2021). A site's number counts its element's sites in the structure's order.", "The remaining notes are on the crystal's structure and ground state.", "The gap in r²SCAN is typically 20 to 30% too narrow, by our tests."], "caution": "Some of these results are doubtful; see the notes after them.", "values": {"sites": {"Rb1": {"Vzz_1e21_V_per_m2": -5.34, "asymmetry": 0.91, "isotope": "87Rb", "quadrupole_coupling_size_MHz": 17.2, "highest_NQR_line_MHz": 9.74}, "Rb2": {"Vzz_1e21_V_per_m2": 6.43, "asymmetry": 0.71, "isotope": "87Rb", "quadrupole_coupling_size_MHz": 20.8, "highest_NQR_line_MHz": 11.2}, "Na1": {"Vzz_1e21_V_per_m2": -1.88, "asymmetry": 0.92, "Vzz_axis": "at 16° to its shortest bond (to O)", "isotope": "23Na", "quadrupole_coupling_size_MHz": 4.72, "highest_NQR_line_MHz": 2.67}, "Na2": {"Vzz_1e21_V_per_m2": 1.33, "asymmetry": 0.18, "Vzz_axis": "at 72° to its shortest bond (to O)", "isotope": "23Na", "quadrupole_coupling_size_MHz": 3.34, "highest_NQR_line_MHz": 1.68}, "Si": {"Vzz_1e21_V_per_m2": -0.45, "asymmetry": 0.95}, "O1": {"Vzz_1e21_V_per_m2": 4.1, "asymmetry": 0.49, "isotope": "17O", "quadrupole_coupling_size_MHz": 2.54, "highest_NQR_line_MHz": 0.73}, "O2": {"Vzz_1e21_V_per_m2": 4.92, "asymmetry": 0.43, "isotope": "17O", "quadrupole_coupling_size_MHz": 3.04, "highest_NQR_line_MHz": 0.883}, "O3": {"Vzz_1e21_V_per_m2": 3.81, "asymmetry": 0.2, "isotope": "17O", "quadrupole_coupling_size_MHz": 2.36, "highest_NQR_line_MHz": 0.701}, "O4": {"Vzz_1e21_V_per_m2": 4.28, "asymmetry": 0.18, "isotope": "17O", "quadrupole_coupling_size_MHz": 2.65, "highest_NQR_line_MHz": 0.789}}}, "structure": {"cell": {"a": 9.782, "b": 10.899, "c": 11.12}, "sites": [["Rb", "8c", 0.1408, 0.1501, 0.1348], ["Rb", "8c", 0.2022, 0.0626, 0.4639], ["Na", "8c", 0.033, 0.7484, 0.0937], ["Na", "8c", 0.0915, 0.0493, 0.7456], ["Si", "8c", 0.1578, 0.6961, 0.8172], ["O", "8c", 0.0394, 0.6483, 0.9117], ["O", "8c", 0.1212, 0.6624, 0.2733], ["O", "8c", 0.1581, 0.6061, 0.6971], ["O", "8c", 0.1895, 0.1905, 0.8793]], "relaxed_in": "r²SCAN", "starting_structure": "a calculated one from the Materials Project"}, "ground_state": {"method": "r²SCAN", "program": "dft", "energy_above_hull_meV_per_atom": 0, "magnetic_order": "none"}, "notes_on_the_results": {"notes": ["Where the asymmetry is near 1, Vzz's sign and axis say little."]}, "run_times": {"this_property": ["r²SCAN single point with electric field gradients (72 atoms, 36 k-points): 18 s on 16 vCPUs (AMD EPYC)."]}}